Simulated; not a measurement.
{"formula": "Y3RuO6", "space_group": "R-3", "property": "band gap and magnetic moments under pressure", "method": {"name": "r²SCAN, from cells of slightly less and more volume with the shape and atoms relaxed, at 0 K", "program": "dft", "known_error": "In our tests of r²SCAN on nine mostly stiff crystals without moments, the gap's dE/d ln V was on average 1.0 eV from the measured one and its dE/dP 7 meV per GPa, though a soft crystal's error per GPa can be many times that, and those tests say nothing of a magnet's slopes."}, "notes": ["The remaining notes are on the crystal's structure and ground state.", "r²SCAN can choose the wrong magnetic order, or give one to a crystal that really has none."], "caution": "Some of these results are doubtful; see the notes after them.", "values": {"gap_slope_with_pressure_meV_per_GPa": -2.3, "gap_slope_with_log_volume_eV": 0.38, "least_direct_gap_slope_with_log_volume_eV": 0.34, "log_moment_slope_with_log_volume": 0.09, "hydrostatic_bulk_modulus_GPa": 168}, "structure": {"cell": {"a": 9.752, "c": 9.482}, "sites": [["Y", "18f", 0.0478, 0.2676, 0.1671], ["Ru", "3a", 0, 0, 0], ["Ru", "3b", 0, 0, 0.5], ["O", "18f", 0.032, 0.209, 0.9034], ["O", "18f", 0.0433, 0.2003, 0.3961]], "relaxed_in": "r²SCAN", "starting_structure": "a calculated one from the Alexandria database"}, "ground_state": {"method": "r²SCAN", "program": "dft", "energy_above_hull_meV_per_atom": 61, "band_gap_eV": 0.7, "magnetic_order": "ferromagnetic", "kind_of_order_is_decided_in_this_method": false}, "notes_on_the_results": {"notes": ["With 2% less and more volume (steps of 0.02 in ln V), and the shape and atoms relaxed, in the same magnetic order, the pressure changes by +3.53 and −3.19 GPa, which is a bulk modulus of 168 GPa. Each 1% of volume changes a by 0.24% and c by 0.53%.", "The r²SCAN gap changes by −9 meV when squeezed and by +6 meV when stretched, so dE/d ln V is 0.38 eV and dE/dP is −2.3 meV per GPa.", "The least direct gap changes by −8 meV when squeezed and by +6 meV when stretched, so its dE/d ln V is 0.34 eV and its dE/dP is −2.0 meV per GPa.", "The integral of the spin density's size, which is 0.11 μB per atom, changes by −0.17% when squeezed and by +0.18% when stretched, so d ln m/d ln V is 0.09. The net moment doesn't change.", "A slope of under 1 eV in the volume is within the method's error, so even its sign is unsure.", "The remaining notes are on the crystal's structure and ground state.", "The magnetic order is undecided, since the lowest states are too close to rank with confidence.", "The gap depends on the order: in r²SCAN and on the same k-points, another state, with opposed spins and no net moment, has a gap that is 0.08 eV wider.", "Without a U, the gap in r²SCAN of a compound with moments on an open d shell can be several times too narrow.", "The ground state leaves out spin–orbit coupling, which is strong on Ru, and can change or remove the moments, and with them the order and any gap."]}, "run_times": {"this_property": ["r²SCAN relaxation in a fixed cell, 7 runs (20 atoms, 160 k-points, spin-polarised): from 17 s (1 step) to 28 s (4 steps) on 16 vCPUs (AMD EPYC), summing to 2.8 min.", "r²SCAN single point with band energies, 3 runs (20 atoms, 160 k-points, bands at 40 k-points, spin-polarised): 17 to 18 s each on 16 vCPUs (AMD EPYC), summing to 53 s.", "Together these used 58 vCPU-minutes."]}}